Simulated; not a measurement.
{"formula": "MnFe5Ni6", "space_group": "Cmmm", "property": "electric field gradients and quadrupole couplings", "method": {"name": "r²SCAN", "program": "our DFT code", "known_error": "In our tests on 74 crystals, none a known magnet or with a U, 83 quadrupole couplings lay typically 10% from the measured ones, but small ones can be far off, and in four salts with nearly degenerate d orbitals Fe's Mössbauer splittings were mostly 1.6 to 3 times too large."}, "notes": ["The gradients are for atoms at rest. Vzz is the tensor's principal value of largest size. A coupling is the size of eQVzz/h, for the isotope's tabulated quadrupole moment Q (Stone, IAEA, INDC(NDS)-0833, 2021). A site's number counts its element's sites in the structure's order.", "The gradients are those of the magnetic state, whose order, uneven filling of the orbitals or slight distortion can give a site a gradient or an asymmetry that the structure's symmetry forbids. Where it makes a site's atoms differ, the largest is given. An NQR line leaves out the hyperfine field of that order, which would split it.", "The remaining notes are on the crystal's structure and ground state.", "r²SCAN puts the magnetic metals Cr, Fe and Co too low in energy beside many of their compounds, so one that has been made can seem unstable, most of all where that element is among its competing phases.", "r²SCAN can give a metal moments that are too large, or that the real one lacks, and can choose the wrong order."], "caution": "Some of these results are doubtful; see the notes after them.", "values": {"sites": {"Mn": {"Vzz_1e21_V_per_m2": 0.25, "asymmetry": 0.84, "Vzz_axis": "along b", "isotope": "55Mn", "quadrupole_coupling_size_MHz": 2.03, "highest_NQR_line_MHz": 0.55}, "Fe1": {"Vzz_1e21_V_per_m2": 3.37, "asymmetry": 0.22}, "Fe2": {"Vzz_1e21_V_per_m2": 3.9, "asymmetry": 0.05}, "Fe3": {"Vzz_1e21_V_per_m2": 2.77, "asymmetry": 0.17}, "Ni1": {"Vzz_1e21_V_per_m2": -1.3, "asymmetry": 0.38, "isotope": "61Ni", "quadrupole_coupling_size_MHz": 5.07, "highest_NQR_line_MHz": 2.6}, "Ni2": {"Vzz_1e21_V_per_m2": -0.84, "asymmetry": 0.33, "isotope": "61Ni", "quadrupole_coupling_size_MHz": 3.28, "highest_NQR_line_MHz": 1.67}}}, "structure": {"cell": {"a": 3.615, "b": 10.837, "c": 6.957}, "sites": [["Mn", "2a", 0, 0, 0], ["Fe", "2d", 0, 0, 0.5], ["Fe", "4i", 0, 0.328, 0], ["Fe", "4j", 0, 0.3342, 0.5], ["Ni", "4l", 0, 0.5, 0.2493], ["Ni", "8n", 0, 0.1675, 0.2535]], "relaxed_in": "r²SCAN", "starting_structure": "a calculated one from the Alexandria database"}, "ground_state": {"method": "r²SCAN", "program": "our DFT code", "energy_above_hull_meV_per_atom": 30, "magnetic_order": "ferromagnetic"}, "notes_on_the_results": {"notes": ["At Mn, a coarser mesh of k-points changes the gradient by 11%.", "By Löwdin's projections, Mn's d orbitals hold 5.74 electrons, and dxy + dx²−y² − (dxz + dyz)/2 − dz² is +0.01, with z along the axis of Vzz. These counts move charge from anions to cations, so they compare only between sites with like neighbours, and to about 0.03 electron. A positive imbalance makes Vzz more positive, but uneven p orbitals, which aren't counted, often outweigh it.", "The gradient at Ni1 and Ni2 is less sure than the known error says. In our repeats of gradients over 0.3 × 10²¹ V/m² that passed our other checks, our DFT code's and VASP's sizes differed by over a quarter at 17 of 48 sites of Ni and 12 of 44 of Ir, against 4% of all others.", "At Fe1, Fe2, Fe3, Ni1 and Ni2, a coarser mesh of k-points may change the gradient by up to a quarter, or by 0.04 × 10²¹ V/m² where it is small.", "Where the asymmetry is near 1, Vzz's sign and axis say little."]}, "run_times": {"this_property": ["Our DFT code, r²SCAN single point with electric field gradients, 2 runs (12 atoms, spin-polarised): 52 s (750 k-points) and 2.0 min (1,296 k-points) on 16 vCPUs.", "Our DFT code, r²SCAN single point (12 atoms, 750 k-points, spin-polarised): 69 s on 16 vCPUs (AMD EPYC).", "Together these used 65 vCPU-minutes."]}}